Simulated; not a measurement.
{"formula": "NbS2", "space_group": "R-3m", "property": "shifts of the vibrations at Γ with pressure", "method": {"name": "harmonic modes at Γ, from force constants by displacements in r²SCAN+rVV10, in cells with 2% less and more volume, with the shape and atoms relaxed", "program": "The DFT code, with our own scripts for the modes and their slopes", "known_error": "In our only test on a metal, Sb, the slope was nearly twice the measured one, while in 14 insulators without moments, half of 62 measured slopes, all under 10 cm⁻¹ per GPa, were met within 0.4."}, "notes": ["A Grüneisen parameter is −d ln ν/d ln V, and a slope is that times the frequency over the bulk modulus, both at zero pressure and 0 K.", "In our tests on 20 non-magnetic metals in r²SCAN, 1.5 times the k-points along each axis changed the highest line's Grüneisen parameter by 3% or less in 18, and by 10 and 14% in the other two.", "In our tests, two codes' Grüneisen parameters differed by up to 0.15 for lines above 170 cm⁻¹, and mostly by up to 0.4 for those from 90 to 150, and none under 90 was compared.", "The k-points can move a metal's low modes far: in our tests a denser mesh raised one by half in one metal, and made a large imaginary one real in another.", "Wavevectors q are in the reciprocal axes of the conventional cell."], "caution": "Some of these results are doubtful; see the notes after them.", "structure": {"cell": {"a": 3.373, "c": 18.238}, "sites": [["Nb", "3a", 0, 0, 0], ["S", "6c", 0, 0, 0.2495]], "relaxed_in": "r²SCAN+rVV10", "starting_structure": "a calculated one from the Materials Project"}, "values": {"highest_mode_slope_cm-1_per_GPa": 3.3, "highest_mode_gruneisen_parameter": 0.31, "least_gruneisen_parameter_of_modes_from_50_cm-1": 0.31, "modes": [{"frequency_cm-1": 215, "symmetry": "Eu", "allowed_in": "infrared", "gruneisen_parameter": 1.36, "slope_cm-1_per_GPa": 7.7, "kinetic_energy_and_motion": "S 59%, Nb 41%"}, {"frequency_cm-1": 253, "symmetry": "Eg", "allowed_in": "Raman", "gruneisen_parameter": 0.46, "slope_cm-1_per_GPa": 3.0, "kinetic_energy_and_motion": "S 100%"}, {"frequency_cm-1": 366, "symmetry": "A1g", "allowed_in": "Raman", "gruneisen_parameter": 0.59, "slope_cm-1_per_GPa": 5.6, "kinetic_energy_and_motion": "S 100%"}, {"frequency_cm-1": 401, "symmetry": "A2u", "allowed_in": "infrared", "gruneisen_parameter": 0.31, "slope_cm-1_per_GPa": 3.3, "kinetic_energy_and_motion": "S 59%, Nb 41%; stretches Nb–S"}], "bulk_modulus_GPa": 38, "percent_change_of_axes_for_1_percent_of_volume": {"a": 0.15, "c": 0.7}}, "measured": ["Measured on NbS2 (phase not stated): bulk modulus 57 GPa."], "ground_state": {"method": "r²SCAN+rVV10", "program": "dft", "energy_above_hull_meV_per_atom": 50, "magnetic_order": "none"}, "notes_on_the_results": {"notes": ["If it's really a metal, free electrons largely hide the infrared lines.", "Its harmonic spectrum, by frozen waves, has a mode of 92i cm⁻¹ at q = (1/4, 0, 1), so the crystal may distort at 0 K, and all of this is for the undistorted structure.", "The remaining notes are on the crystal's structure and ground state.", "The crystal lies 50 meV per atom above another structure of this formula, one from the Materials Project in space group P6_3/mmc."]}, "run_times": {"this_property": ["r²SCAN+rVV10 relaxation in a fixed cell, 5 runs (3 atoms, 4,000 k-points): from 5 s (1 step) to 12 s (3 steps) on 16 vCPUs (AMD EPYC), summing to 38 s.", "r²SCAN+rVV10 finite-difference Γ-point phonons with their ground state, 3 runs (3 atoms, 4,000 k-points): 41 to 48 s each on 16 vCPUs (AMD EPYC), summing to 2.2 min.", "Together these used 46 vCPU-minutes."]}}